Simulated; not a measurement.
{"material": "amorphous In₅₇Hf₂₄Zn₁₂Ga₇ oxide", "nominal_atomic_percent": {"Ga": 2.73, "Hf": 9.38, "In": 22.27, "O": 60.94, "Zn": 4.69}, "how_its_cells_were_made": "The learned potential PET-MAD-S 1.6 cooled 6 melts of about 101 atoms (starting temperature 3900 to 4400 K) at 85 to 97 K/ps, with its pressure corrected to DFT's, to 45% of their starting temperature, and then to 300 K in a few ps. VASP, in r²SCAN+rVV10 without spin, then relaxed each glass's atoms and volume at 0 K. Springs kept the hot anions from pairing. So fast a quench leaves more disorder than a real glass has, and the composition may really crystallise or unmix.", "cells": 6, "density": {"method": "The volume that VASP's r²SCAN+rVV10 gave after the learned potential's quench.", "known_error": "It was 4% from the measured density (root mean square) in 45 oxide glasses and dense films.", "g_per_cm3": 7.43}, "thermal_conductivity": {"method": "Calculated by the harmonic theory of Allen and Feldman, in r²SCAN+rVV10 without spin, by our plane-wave PAW DFT code. That relaxed each cell's atoms again at its volume, to 0.003 eV/Å, and found its force constants by perturbation theory, at 500 eV and Γ. They were interpolated to 4×4×4 wavevectors, with the long-ranged forces of the Born charges. A mode's diffusivity sums its couplings to the others by the heat flux, and we gave that sum's delta function a Gaussian's standard deviation of 0.95 to 1 meV, which is four spacings of the lower half of the modes. The modes have Bose–Einstein statistics, and the structure is frozen at every temperature. Anharmonicity, the long free paths of sound waves, any electrons' heat and a film's interfaces are left out.", "known_error": "It usually reads low, and it failed its check on films. For about 55 bulk oxide glasses at room temperature, it gave a median 0.8 of the measured value, and 0.65 to 1.1 for eight in ten. About a quarter of those were measured as diffusivities, which we multiplied by our own heat capacities. For 19 oxide and nitride films the median was 0.8 too, but that range was 0.5 to 1.6, and it predicted the changes between one laboratory's films no better than assuming none. In–Zn and In–Ga–Zn oxides read 0.45 to 0.75, and no oxide of Hf or Zr could be checked. Other temperatures are nearly unchecked, and the cold values can be much lower still, as Si₃N₄'s was at 100 K.", "numerical_tests": "In tests on three to fourteen oxide cells each, other k-points, a higher cutoff or HSE06 moved the value at 300 K by under 2%. Twice the atoms moved Al₂O₃'s by 2%, and SiO₂'s by −1 ± 8%. VASP's force constants, with our own sum, agreed within 3% in two cells.", "at_300_k_w_per_m_k": 0.813, "its_standard_error_over_the_cells": 0.01, "by_cell_at_300_k_w_per_m_k": {"1": 0.84, "2": 0.773, "3": 0.857, "4": 0.824, "5": 0.768, "6": 0.816}, "thermal_diffusivity_at_300_k_mm2_per_s": 0.318, "by_temperature_w_per_m_k": {"100 K": 0.44, "150 K": 0.587, "200 K": 0.691, "250 K": 0.763, "300 K": 0.813, "400 K": 0.874, "500 K": 0.906, "600 K": 0.926}}, "minimum_thermal_conductivity": {"method": "Cahill and Pohl's formula, for comparison, with the speeds of sound from Voigt's averages of VASP's r²SCAN+rVV10 elastic constants. For those a learned potential proposed how the ions follow a strain.", "known_error": "For about 75 oxides and nitrides, the value at 300 K was a median 1.0 times the measured one, and 0.7 to 1.6 for eight in ten. Such cells' Young's moduli average about a fifth under the measured ones, so the speeds are probably a tenth low.", "longitudinal_and_transverse_speeds_km_per_s": [4.9, 2.44], "at_300_k_w_per_m_k": 0.9, "at_high_temperature_w_per_m_k": 1.0}, "thermodynamics": {"method": "Our harmonic sums over the same r²SCAN+rVV10 modes of our DFT code, at constant volume.", "known_error": "They weren't checked against measurements. They leave out anharmonicity, expansion, the glass transition and the configurational entropy.", "heat_capacity_j_per_g_k": {"100 K": 0.156, "150 K": 0.226, "200 K": 0.278, "250 K": 0.317, "300 K": 0.344, "400 K": 0.378, "500 K": 0.397, "600 K": 0.409}, "vibrational_entropy_at_300_k_j_per_k_and_mole_of_atoms": 22.1, "zero_point_energy_mev_per_atom": 61.8}, "vibrations": {"method": "Our sums over the same harmonic r²SCAN+rVV10 modes and Allen–Feldman diffusivities of our DFT code, with the cells pooled. A participation ratio is 1 where all atoms share a mode's energy equally.", "known_error": "They weren't checked against measurements. In four cells of various glasses, VASP's wavenumbers agreed within about 5 cm⁻¹ (root mean square). So small a cell describes the lowest band poorly, and overstates a localised mode's participation ratio.", "columns": ["per cent of the modes", "their mean diffusivity in mm²/s", "per cent of the conductivity at 300 K", "their mean participation ratio at Γ", "per cent of the infrared intensity at Γ, by the Born charges of every cell"], "by_wavenumber_per_cm": {"0 to 50": [2.1, 0.748, 6.1, 0.18, 0.2], "50 to 100": [9.8, 0.438, 16.9, 0.26, 1.3], "100 to 150": [11.8, 0.392, 18.0, 0.31, 2.2], "150 to 200": [10.0, 0.355, 13.4, 0.35, 4.6], "200 to 250": [8.7, 0.263, 8.3, 0.36, 7.1], "250 to 300": [7.2, 0.214, 5.3, 0.34, 9.8], "300 to 350": [6.5, 0.253, 5.4, 0.28, 13.5], "350 to 400": [6.5, 0.277, 5.6, 0.28, 15.2], "400 to 450": [6.7, 0.288, 5.6, 0.29, 14.2], "450 to 500": [6.8, 0.278, 5.0, 0.28, 10.6], "500 to 550": [6.3, 0.26, 3.9, 0.27, 7.6], "550 to 600": [5.7, 0.242, 3.0, 0.24, 5.2], "600 to 650": [5.1, 0.214, 2.2, 0.21, 3.8], "650 to 700": [3.3, 0.179, 1.1, 0.14, 2.5], "700 to 750": [2.4, 0.071, 0.3, 0.07, 1.3], "750 to 800": [1.0, 0.028, 0.0, 0.05, 0.8], "800 to 850": [0.1, 0.004, 0.0, 0.03, 0.1], "850 to 900": [0.1, 0.004, 0.0, 0.01, 0.1]}}, "dielectric_response": {"method": "Perturbation theory in r²SCAN+rVV10 by our DFT code, on a shifted 2×2×2 mesh, with the ions' part from the harmonic modes at Γ. One soft mode can dominate that part in a cell, so these are medians over every cell.", "known_error": "These weren't themselves checked against measurements. In 356 oxide cells both constants were a median 2% above those of a method in VASP, whose static constant erred by about 25% against measured oxides. That one was 1.6 to 1.8 times too high for five of nine films with much La or Zr, and only 0.4 to 0.6 of the four highest measured constants, those of Nb₂O₅, SrTa₂O₆, LaLuO₃ and a bismuth borate.", "electronic_dielectric_constant": 4.37, "static_dielectric_constant": 18.9, "mean_born_charges_e": {"Ga": 3.01, "Hf": 4.87, "In": 3.32, "O": -2.27, "Zn": 2.2}}, "run_times": ["r²SCAN+rVV10 relaxation, perturbation theory with a field and Allen–Feldman sums in our DFT code, 6 runs (97 to 103 atoms): 639 to 824 s each on 16 vCPUs (AMD EPYC)."]}